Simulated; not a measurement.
{"formula": "AgGaTe2", "space_group": "I-42d", "property": "point defect", "of": {"defect": "interstitial H"}, "method": {"name": "r²SCAN+rVV10 supercell at one k-point, searched from several starting structures in PBEsol, corrected for its size, and set against HSE06's band edges, with the energies of the states that are stable or nearly so from a larger supercell of 96 atoms", "program": "VASP 6.6.1, with our DFT code for the band edges and the permittivity, and pydefect 0.10.1 for the correction", "known_error": "Hydrogen's levels were 0.07 eV from measured ones on average in eight semiconductors; formation energies were 0.5 eV off for Schottky and Frenkel pairs, nearly all in halides, and a like calculation of neutral oxygen vacancies was 0.8 eV off; those tests had no larger supercell."}, "notes": ["Charges from +1 to −1 were calculated, in a supercell of 48 atoms whose images lie 11.7 Å apart. There, at one mean-value k-point, away from Γ, VASP relaxed 15 defect structures with PBEsol, and then, with r²SCAN+rVV10, the best at each charge that the defect held. A relaxation stops, often at its first step in the second functional, once it is predicted to gain under 4 meV more in the first or 8 meV in the second, and that gain is counted. One that runs out of steps may have up to 50 meV left. The size correction (after Kumagai and Oba) uses a static permittivity of 11.9 to 12.3 by axis.", "H₂ is taken as no richer than at 1000 K and 1 bar, and all else is at 0 K.", "Only its likeliest places were calculated, so a lower one may have been missed. Only the nearest neighbours are listed, so longer bonds may be left out.", "The remaining notes are on the crystal's structure and ground state.", "r²SCAN+rVV10 puts Cu's and Ag's filled d levels too high, so such a compound's gap is typically 0.6 to 1.1 eV too narrow, and can close.", "With spin–orbit coupling a gap in r²SCAN+rVV10 is usually too narrow, so it needn't be nearer the real one than the gap without."], "caution": "The crystal's structure or ground state is in some doubt; see the notes after the results.", "values": {"host_band_gap_eV": 1.24, "stable_charges": [1, -1], "transition_levels": [{"charges": "+1/-1", "above_valence_band_eV": 0.65, "below_conduction_band_eV": 0.6}], "formation_energy_with_fermi_level_at_valence_band_top_eV": {"+1": 1.28, "-1": 2.57}, "formation_energy_with_fermi_level_in_mid_gap_eV": 1.9, "growth_for_these_energies": {"favours_the_defect": "most", "chemical_potentials_from_elements_at_0_K_eV": {"H": -0.71}, "in_equilibrium_with": ["H₂ gas at 1000 K and 1 bar"]}}, "structure": {"cell": {"a": 6.327, "c": 12.049}, "sites": [["Ag", "4a", 0, 0, 0], ["Ga", "4b", 0, 0, 0.5], ["Te", "8d", 0.2685, 0.25, 0.125]], "relaxed_in": "r²SCAN+rVV10", "starting_structure": "a measured one from the Crystallography Open Database"}, "ground_state": {"method": "r²SCAN+rVV10", "program": "our DFT code", "energy_above_hull_meV_per_atom": 0, "magnetic_order": "none"}, "notes_on_the_results": {"notes": ["Aligned by the mean electrostatic potential, HSE06's valence-band top lies 0.27 eV below r²SCAN+rVV10's, and its conduction-band bottom 0.22 eV above r²SCAN+rVV10's, whose gap is 0.76 eV with the supercell's settings. These values leave out spin–orbit coupling, which narrows the ground state's gap by 0.18 eV. Unless it is said below, a deep level stays put while those edges move, so its depth changes by that edge's shift.", "With r²SCAN+rVV10, VASP also relaxed the states that are stable or nearly so in a larger supercell, of 96 atoms whose images lie 14.7 Å apart, and corrected them likewise. That changed their energies by +0.01 eV at +1, +0.02 eV at 0 and +0.05 eV at −1. The results include those changes, while the structures and any other state's energy are the first cell's. Counting from the valence-band top, the first cell alone gave (+1/−1) at 0.63 eV.", "The level (+1/−1) takes more than one electron at once (negative U), and there the charge 0 lies 0.59 eV higher by a hydrogen-like estimate.", "At a charge of +1, it has 1 Te at 1.74 Å and 1 Ag at 1.96 Å. At a charge of −1, it has 1 Ga at 1.57 Å, and one Ga atom has moved 1.3 Å towards it.", "The remaining notes are on the crystal's structure and ground state.", "Learned potentials relaxed some other structures of this formula and put them higher, and DFT didn't calculate them, so one may still be lower."]}, "run_times": {"this_property": ["Our DFT code, r²SCAN single point, 2 runs (8 atoms): 6 s (36 k-points) and 11 s (147 k-points) on 4 vCPUs (AMD EPYC).", "Our DFT code, r²SCAN single point with band energies, 3 runs (8 atoms): from 11 s (5×5×5 k-mesh, bands at 3 k-points) to 21 s (5×5×5 k-mesh, bands at 61 k-points) on 4 vCPUs, summing to 43 s.", "Our DFT code, HSE06 single point with band energies (8 atoms, 75 k-points, bands at 1 k-point): 46 s on 16 vCPUs (Intel Xeon 6975P-C).", "Our DFT code, HSE06 single point (8 atoms, 75 k-points): 53 s on 16 vCPUs (Intel Xeon).", "Our DFT code, r²SCAN DFPT Γ-point phonons, permittivity and Born charges with their ground state (8 atoms, 147 k-points, further k-points of its own for the field's response): 2.3 min on 16 vCPUs (AMD EPYC).", "pydefect, finite-size charge corrections, 16 runs: 2 to 3 s each on 4 vCPUs, summing to 34 s.", "Its runs, timed or not, include those on the perfect crystal, and any on an element, but not those behind its hull of competing phases."]}}